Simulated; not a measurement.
{"formula": "AuAsTe", "space_group": "Ima2", "property": "optical response and colour of a metal", "method": {"name": "r²SCAN+rVV10", "program": "dft", "known_error": "In our tests on 21 metals, its reflectance near 633 nm missed the measured one by 4 percentage points in the median, but by 19 to 28 in copper, TiN and AuAl₂, and in an earlier test by 38 in VN."}, "notes": ["The spectrum is that of independent particles, without local fields or spin–orbit coupling. The free electrons' damping isn't calculated, but taken as 0.1 eV. The transitions between bands are smeared by 0.1 eV, and their lifetimes, which would smooth peaks and dips, are left out.", "r²SCAN+rVV10 puts the filled d bands of Au too high, so any transitions from them begin too low, in a true metal by some tenths of an eV. Local fields would change ε most for light polarised perpendicular to its layers.", "The lowest plasmon is taken as the first energy at which ε₁ rises through zero with an ε₂ under 2, or under 5 if that zero is sharp. The strongest peak of energy loss can lie far higher. Over 8 eV ε₁ often grazes zero, so the plasmon can be many eV wide, and another zero could have counted. Its energy hasn't been tested against measurement."], "values": {"unscreened_plasma_energy_of_free_electrons_eV": 4.24, "least_unscreened_plasma_energy_over_polarisations_eV": 2.36, "polarisation_of_plasmon_and_onset": "along a", "lowest_plasmon_eV": 17.21, "interband_onset_eV": null, "reflectance_percent": {"450 nm": 55, "550 nm": 49, "633 nm": 51, "650 nm": 52}, "permittivity_at_633_nm": {"ε1": 2.1, "ε2": 13}, "dip_in_reflectance": {"wavelength_nm": 550, "reflectance_percent": 49}, "interband_ε2": {"0.5 eV": 18, "0.75 eV": 20, "1 eV": 29, "1.25 eV": 26, "1.5 eV": 19, "2 eV": 13, "3 eV": 16, "5 eV": 7.1}, "colour_CIELAB": {"L*": 76, "a*": 2, "b*": -5, "C*": 5}, "sunlight_absorbed_by_an_opaque_piece_percent": 47, "daylight_through_a_10_nm_film_percent": 28, "width_of_hyperbolic_range_eV": 0.0, "absorption_of_a_small_sphere_in_water_um2_per_um3": {"400 to 700 nm": 13, "700 to 1350 nm": 3.9}, "mean_interband_ε2_from_800_to_2500_nm": 23}, "structure": {"cell": {"a": 3.938, "b": 12.582, "c": 6.196}, "sites": [["Au", "4b", 0.25, 0.2296, 0], ["As", "4b", 0.25, 0.6011, 0.4528], ["Te", "4b", 0.25, 0.6223, 0.0325]], "relaxed_in": "r²SCAN+rVV10", "starting_structure": "a calculated one from the Alexandria database"}, "ground_state": {"method": "r²SCAN+rVV10", "program": "dft", "energy_above_hull_meV_per_atom": 74, "magnetic_order": "none"}, "notes_on_the_results": {"notes": ["A reflectance is a flat surface's at normal incidence, and the colour is that of its mirror reflection in daylight. They and ε are means over polarisations. The film is free-standing, and the sunlight is AM1.5G. The sphere is far smaller than the wavelength, and a value for a range is a mean over photon energy. The dip is the lowest clear local minimum from 390 to 750 nm, and its place is only rough.", "The crystal is so anisotropic that the film is calculated from the whole tensor of ε, and not from its mean. The film's value is the daylight that passes through flat grains which are much wider than the wavelength, averaged over all their orientations, for unpolarised light that falls face on. A single crystal 10 nm thick would pass 21 to 37%, depending on its orientation. A film whose grains are far smaller than its thickness would pass 29%, by Bruggeman's effective medium. We haven't tested either model of the grains against a measured film, and grains of a size between them can give a value outside both.", "The free electrons' plasma energy is 4.24 eV (5.0 along a, 4.8 along b and 2.4 along c). The plasmon is given for light polarised along a, where the crystal conducts best. That polarisation's ε₁ first rises through zero at 3.46 eV, but with an ε₂ of 5.2 that is too damped to count as a plasmon. The lowest zero that is sharp, or has little loss, is the plasmon at 17.21 eV.", "Up to 8 eV, the mean ε₂ of the transitions between bands has local peaks of 30 at 1.1 eV and 16 at 3.2 eV. For light polarised along a, the ε₂ of the transitions between bands is already over 1 at 0.3 eV, the lowest energy that is looked at, so no onset is given. A clear window, in which it stays under 1 just above the plasmon, is looked for only where the plasmon lies under 5 eV.", "At 633 nm, by axis, ε is −7.8 + 13i along a, −0.89 + 22i along b and 15 + 3.7i along c. Depending on the polarisation, it reflects 62% along a, 56% along b and 36% along c, a contrast of 26 points.", "The absorption of a small sphere of it in water has no strong, clear peak between 0.5 and 5 eV, but rises to 71 μm² per μm³ by 5 eV. The sphere's plasmon needs ε₁ near −3.5 and a small ε₂.", "From 0.56 eV to 4.59 eV, ε₁ is negative for one polarisation and positive for another, and that is the widest of several such stretches. But to count as hyperbolic it has to be larger in size than ε₂ in both, and no such range is 0.05 eV wide. Within that stretch it comes nearest at 1.76 eV, where ε is −13 + 16i along a, −2.8 + 24i along b and 13 + 3.0i along c.", "The remaining notes are on the crystal's structure and ground state.", "The crystal's relaxation began in space group C2 with 6 atoms in the primitive cell, and ended within 0.03 Å of the higher symmetry of space group Ima2."]}, "run_times": {"this_property": ["r²SCAN+rVV10 single point with independent-particle optics (6 atoms, 384 k-points, 94 bands, k·p interpolation between the k-points): 2.5 min on 4 vCPUs (Intel Xeon)."]}}